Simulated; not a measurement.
{"formula": "V6O7F5", "space_group": "P1", "property": "orbital make-up of the electronic states", "method": {"name": "r²SCAN+U (U = 1 eV on V), with Löwdin's projections of the states", "program": "our DFT code", "known_error": "In our tests on eleven compounds of Cr to Ni, VASP's U, which acts on other orbitals than our DFT code's, gave the d states 1 to 9 points more of the valence edge, in one made the lowest empty state another band's, and moved the d states' centre up by up to 0.4 eV and the anion's p down by up to 0.6 in the five where those were compared, while another choice of orbitals often changes a share by 10 to 60% of itself."}, "notes": ["Our DFT code projects the states on free atoms' orbitals, made orthogonal by Löwdin's method, and our own script averages over energy, so counts and shares are approximate.", "A shell's centre is the mean energy of the middle 80% of its filled states, over all its element's atoms, and its marks are the means around their 10% and 90% points. Its count includes its share of the bonds, so a formally empty shell has one too.", "What a shell has below the lowest energy that is counted, as in the 2s bands of N, O and F, is left out, so its count can be short.", "Energies are from the valence-band top, and states are counted down to −12 eV. A shell may have gaps between its marks, so its centre is a mean and needn't be a level. Weight in a distant band can pull a mark far out, and the centre too.", "The U lowers the filled states of the shell that it acts on and raises the empty ones, so these figures depend on its size.", "The shares of the highest filled and the lowest empty state are means over any states that are degenerate with them. Those within 0.3 eV can differ, since a flatter band nearby can outweigh that state.", "The rest of the states lies in shells that aren't named, such as most elements' outer s, or in no orbital, as between the atoms. Most metals' empty p shells aren't projected on, so their neighbours' counts and shares take in part of that weight.", "The remaining notes are on the crystal's structure and ground state.", "In our tests on oxides, the gap in r²SCAN with a U missed measured ones by 0.5 eV on average, and was about as often too wide as too narrow.", "r²SCAN+U can choose the wrong magnetic order, or give one to a crystal that really has none."], "caution": "The crystal's structure or ground state is in some doubt; see the notes after the results.", "values": {"filled_shells": {"V 3d": {"electrons_per_atom": 3.0, "centre_eV": -2.87, "lower_mark_eV": -7.0, "upper_mark_eV": -0.5}, "O 2p": {"electrons_per_atom": 4.9, "centre_eV": -4.45, "lower_mark_eV": -6.3, "upper_mark_eV": -2.7}, "F 2p": {"electrons_per_atom": 5.6, "centre_eV": -6.9, "lower_mark_eV": -8.0, "upper_mark_eV": -4.9}}, "shares_within_0.3_eV_of_the_valence_band_top_percent": {"V 3d": 76, "O 2p": 19, "F 2p": 4, "the rest": 2}, "shares_within_0.3_eV_of_the_conduction_band_bottom_percent": {"V 3d": 82, "O 2p": 14, "F 2p": 1, "the rest": 2}, "shares_of_the_highest_filled_state_percent": {"V 3d": 72, "O 2p": 23, "F 2p": 3, "the rest": 2}, "shares_of_the_lowest_empty_state_percent": {"V 3d": 85, "O 2p": 12, "F 2p": 1, "the rest": 1}, "other_spins_edge_below_the_valence_band_top_eV": 2.31, "other_spins_edge_above_the_conduction_band_bottom_eV": 1.63, "top_and_bottom_have_opposite_spins": false}, "structure": {"cell": {"a": 4.582, "b": 5.511, "c": 7.658, "alpha": 86.21, "beta": 89.74, "gamma": 89.89}, "sites": [["V", "1a", 0, 0, 0], ["V", "1a", 0.0015, 0.3113, 0.6355], ["V", "1a", 0.0153, 0.6463, 0.3348], ["V", "1a", 0.5121, 0.1497, 0.3182], ["V", "1a", 0.5413, 0.4665, 0.9768], ["V", "1a", 0.5705, 0.8226, 0.6617], ["O", "1a", 0.2262, 0.3584, 0.4113], ["O", "1a", 0.3236, 0.1808, 0.0767], ["O", "1a", 0.7217, 0.1139, 0.5456], ["O", "1a", 0.7361, 0.7808, 0.8938], ["O", "1a", 0.8171, 0.6191, 0.5505], ["O", "1a", 0.8323, 0.9431, 0.2186], ["O", "1a", 0.8343, 0.2766, 0.8796], ["F", "1a", 0.2236, 0.0108, 0.7511], ["F", "1a", 0.2327, 0.682, 0.0945], ["F", "1a", 0.3205, 0.8529, 0.4347], ["F", "1a", 0.3249, 0.5174, 0.749], ["F", "1a", 0.7284, 0.443, 0.2138]], "relaxed_in": "r²SCAN+U (U = 1 eV on V)", "starting_structure": "a calculated one from the Materials Project"}, "ground_state": {"method": "r²SCAN+U", "program": "our DFT code", "energy_above_hull_meV_per_atom": 30, "magnetic_order": "ferromagnetic"}, "notes_on_the_results": {"notes": ["The remaining notes are on the crystal's structure and ground state.", "The electrons with a U may settle in several states, and this is the lowest that a search found in this cell."]}, "run_times": {"this_property": ["Our DFT code, r²SCAN+U single point with density of states (18 atoms, 280 k-points, 960-point k-mesh for the density of states, spin-polarised): 9.2 min on 16 vCPUs (Intel Xeon)."]}}